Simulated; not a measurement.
{"formula": "NpAl2", "space_group": "Fd-3m", "property": "orbital make-up of the electronic states", "method": {"name": "r²SCAN, with Löwdin's projections of the states", "program": "our DFT code", "known_error": "In our tests on 61 crystals, our DFT code and VASP agreed within 0.05 eV on a centre and 1 point on a share nine times in ten, but another choice of orbitals often changes a share by 10 to 60% of itself, and typically moves a centre by 0.1 eV, or by 0.3 for an early metal's d and 0.7 for a metal's p."}, "notes": ["Our DFT code projects the states on free atoms' orbitals, made orthogonal by Löwdin's method, and our own script averages over energy, so counts and shares are approximate.", "A shell's centre is the mean energy of the middle 80% of its filled states, over all its element's atoms, and its marks are the means around their 10% and 90% points. Its count includes its share of the bonds, so a formally empty shell has one too.", "Energies are from the Fermi level, and states are counted down to −12 eV, or −17 for Np 6d and Al 3p. A shell may have gaps between its marks, so its centre is a mean and needn't be a level. Weight in a distant band can pull a mark far out, and the centre too.", "In reality the 5f states of Np are much changed by spin–orbit coupling and by correlation, which are left out, so their figures are only a rough guide.", "Densities of states are of both spins, and are converged to about 5%, except beside narrow peaks and in dips. Those at the Fermi level are averaged over about 0.1 eV, so beside a steep edge they take in its tail.", "The rest of the states lies in shells that aren't named, such as most elements' outer s, or in no orbital, as between the atoms. Most metals' empty p shells aren't projected on, so their neighbours' counts and shares take in part of that weight.", "The d shell of Np is wide enough to take in part of the neighbours' states, so its weight in the filled states and at the Fermi level can be too high.", "The remaining notes are on the crystal's structure and ground state.", "A partly filled 5f shell has several states in r²SCAN, and a calculation can end in one that is up to 0.1 eV per atom above the lowest, with another gap and another ranking of the magnetic orders. In our tests, r²SCAN's volumes for metals with moments on uranium, plutonium or americium ran from 6% too small to 15% too large.", "The ground state's moments on neptunium are the spins alone, without the orbital moments that spin–orbit coupling brings. The real moments on neptunium, and their order, may be quite different, and in many such metals they vanish.", "DFT can miss strong correlation in the 5f bands of neptunium, so the real states at the Fermi level may be quite different.", "r²SCAN can give a metal moments that are too large, or that the real one lacks, and can choose the wrong order."], "caution": "The crystal's structure or ground state is in some doubt; see the notes after the results.", "structure": {"origin_choice": 2, "cell": {"a": 7.857}, "sites": [["Np", "8a", 0.125, 0.125, 0.125], ["Al", "16d", 0.5, 0.5, 0.5]], "relaxed_in": "r²SCAN", "starting_structure": "a calculated one from the Materials Project"}, "values": {"filled_shells": {"Np 6d": {"electrons_per_atom": 2.6, "centre_eV": -2.37, "lower_mark_eV": -5.8, "upper_mark_eV": -0.5}, "Np 5f": {"electrons_per_atom": 4.1, "centre_eV": -1.1, "lower_mark_eV": -1.8, "upper_mark_eV": -0.6}, "Al 3p": {"electrons_per_atom": 2.0, "centre_eV": -3.13, "lower_mark_eV": -7.2, "upper_mark_eV": -0.8}}, "states_at_the_fermi_level_per_eV_per_atom": 0.56, "mean_states_per_eV_per_atom_in_ranges_from_the_fermi_level": {"−1.5 to 0 eV": 1.24, "−0.3 to 0 eV": 0.54, "0 to 0.3 eV": 0.55, "0 to 1.5 eV": 1.23}, "shares_at_the_fermi_level_percent": {"Np 6d": 36, "Np 5f": 28, "Al 3p": 28, "the rest": 9}, "states_at_the_fermi_level_per_eV_per_atom_of_its_element": {"Np 6d": 0.6, "Np 5f": 0.47, "Al 3p": 0.23}}, "ground_state": {"method": "r²SCAN", "program": "our DFT code", "energy_above_hull_meV_per_atom": 0, "magnetic_order": "antiferromagnetic"}, "notes_on_the_results": {"notes": ["Within 1.5 eV of the Fermi level the density of states, per eV and atom and averaged over about 0.1 eV, is highest (2.28) at −1.10 eV. It stays above half of that from −1.43 to −0.73 eV. Within 1.5 eV of the Fermi level it is lowest (0.53) at −0.20 eV.", "The remaining notes are on the crystal's structure and ground state.", "In its magnetic order, a distortion shifts atoms by up to 0.04 Å, which is averaged out in the structure that is given."]}, "run_times": {"this_property": ["Our DFT code, r²SCAN single point with density of states (12 atoms, 245 k-points, 1,296-point k-mesh for the density of states, spin-polarised): 52 s on 16 vCPUs (AMD EPYC)."]}}